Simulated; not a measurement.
{"formula": "Cu6AuAl2", "space_group": "P-1", "property": "electric field gradients and quadrupole couplings", "method": {"name": "r²SCAN", "program": "dft", "known_error": "These runs use's own PAW data, which differ from the ground state's."}, "notes": ["The gradients are for atoms at rest. Vzz is the tensor's principal value of largest size. A coupling is the size of eQVzz/h, for the isotope's tabulated quadrupole moment Q (Stone, IAEA, INDC(NDS)-0833, 2021). A site's number counts its element's sites in the structure's order.", "Spin–orbit coupling is left out, which can move the gradients at and beside Au. In our tests it moved some heavy elements' by next to nothing, and Bi's in Bi₂Se₃ by over half."], "caution": "Some of these results are doubtful; see the notes after them.", "structure": {"cell": {"a": 4.461, "b": 4.574, "c": 5.962, "alpha": 83.03, "beta": 74.72, "gamma": 78.74}, "sites": [["Cu", "2i", 0.11, 0.2279, 0.5464], ["Cu", "2i", 0.2333, 0.4363, 0.1172], ["Cu", "2i", 0.3358, 0.66, 0.6608], ["Au", "1a", 0, 0, 0], ["Al", "2i", 0.4416, 0.8787, 0.2397]], "relaxed_in": "r²SCAN", "starting_structure": "a calculated one from the Alexandria database"}, "values": {"sites": {"Cu1": {"Vzz_1e21_V_per_m2": 1.5, "asymmetry": 0.97, "isotope": "63Cu", "quadrupole_coupling_size_MHz": 7.99, "highest_NQR_line_MHz": 4.58}, "Cu2": {"Vzz_1e21_V_per_m2": 1.4, "asymmetry": 0.33, "isotope": "63Cu", "quadrupole_coupling_size_MHz": 7.42, "highest_NQR_line_MHz": 3.78}, "Cu3": {"Vzz_1e21_V_per_m2": 2.02, "asymmetry": 0.2, "isotope": "63Cu", "quadrupole_coupling_size_MHz": 10.7, "highest_NQR_line_MHz": 5.41}, "Au": {"Vzz_1e21_V_per_m2": 8.08, "asymmetry": 0.89, "Vzz_axis": "at 42° to its shortest bond (to Al)", "isotope": "197Au", "quadrupole_coupling_size_MHz": 107, "highest_NQR_line_MHz": 60.2}, "Al": {"Vzz_1e21_V_per_m2": -0.32, "asymmetry": 0.7, "isotope": "27Al", "quadrupole_coupling_size_MHz": 1.12, "highest_NQR_line_MHz": 0.311}}}, "ground_state": {"method": "r²SCAN", "program": "dft", "energy_above_hull_meV_per_atom": 28, "magnetic_order": "none"}, "notes_on_the_results": {"notes": ["By Löwdin's projections in the DFT code, Au's d orbitals hold 9.64 electrons, and dxy + dx²−y² − (dxz + dyz)/2 − dz² is +0.05, with z along the axis of Vzz. These counts move charge from anions to cations, so they compare only between sites with like neighbours, and to about 0.03 electron. A positive imbalance makes Vzz more positive, but uneven p orbitals, which aren't counted, often outweigh it.", "The gradient at Au is less sure than the known error says. Those of linear gold(I) were 11 to 38% too small, and those of square-planar gold(III) up to 1.9 mm/s off, most of all where the measured one is near zero.", "At Cu1, Cu2, Cu3 and Al, a coarser mesh of k-points may change the gradient by up to a quarter, or by 0.04 × 10²¹ V/m² where it is small.", "Where the asymmetry is near 1, Vzz's sign and axis say little."]}, "run_times": {"this_property": ["r²SCAN single point with electric field gradients (9 atoms, 3,564 k-points): 38 s on 16 vCPUs (AMD EPYC).", "r²SCAN single point with electric field gradients on a coarser k-mesh as a check (9 atoms, 1,680 k-points): 56 s on 16 vCPUs (Intel Xeon).", "r²SCAN single point (9 atoms, 792 k-points): 33 s on 16 vCPUs (AMD EPYC).", "Together these used 34 vCPU-minutes."]}}